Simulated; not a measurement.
{"formula": "Tl2AgSn3S8", "space_group": "R3m", "property": "Mössbauer parameters", "of": {"nucleus": "119Sn"}, "method": {"name": "r²SCAN+rVV10", "program": "dft", "known_error": "In our tests its isomer shifts missed 27 measured ones by 0.12 mm/s on average, and its splittings were typically a quarter off, and too large for tin(II)."}, "notes": ["The parameters are for atoms at rest. Velocities are for the γ ray of 23.87 keV. The splitting has the sign of eQVzz, for the excited level's tabulated quadrupole moment Q of −132 mb (Stone, IAEA, INDC(NDS)-0833, 2021).", "The hyperfine field rests on the calculated magnetic order, leaves out its orbital and dipolar parts, and isn't given as a value. At Sb in Pd₂MnSb it was 15% too large (Phys. Rev. C 13, OSTI 7362589).", "The isomer shift is against CaSnO₃ or SnO₂, from the density at the nucleus by a straight line that is fitted to the measured shifts of 27 sites. How well it ranks similar crystals hasn't been tested.", "Spin–orbit coupling is left out, which can move the gradients at and beside Tl and Sn. In our tests it moved some heavy elements' by next to nothing, and Bi's in Bi₂Se₃ by over half.", "The gradients are those of the magnetic state, whose order, uneven filling of the orbitals or slight distortion can give a site a gradient or an asymmetry that the structure's symmetry forbids.", "The remaining notes are on the crystal's structure and ground state.", "r²SCAN+rVV10 can give a metal moments that are too large, or that the real one lacks, and can choose the wrong order."], "caution": "The crystal's structure or ground state is in some doubt; see the notes after the results.", "structure": {"cell": {"a": 7.422, "c": 23.864}, "sites": [["Tl", "3a", 0, 0, 0], ["Tl", "3a", 0, 0, 0.3557], ["Ag", "3a", 0, 0, 0.503], ["Sn", "9b", 0.1636, 0.8364, 0.833], ["S", "3a", 0, 0, 0.2252], ["S", "3a", 0, 0, 0.7692], ["S", "9b", 0.1611, 0.8389, 0.1063], ["S", "9b", 0.1716, 0.8284, 0.5604]], "relaxed_in": "r²SCAN+rVV10", "starting_structure": "a calculated one from the Alexandria database"}, "values": {"sites": {"Sn": {"isomer_shift_mm_per_s": 1.12, "quadrupole_splitting_mm_per_s": -0.31, "Vzz_1e21_V_per_m2": 3.76, "asymmetry": 0.03, "Vzz_axis": "at 82° to its shortest bond (to S)", "contact_hyperfine_field_T": null}}}, "ground_state": {"method": "r²SCAN+rVV10", "program": "dft", "energy_above_hull_meV_per_atom": 66, "magnetic_order": "ferromagnetic"}, "notes_on_the_results": {"notes": ["At Sn the calculation gives a contact hyperfine field of −3.9 T, counted as positive along the crystal's net spin moment.", "By Löwdin's projections, Sn's valence shell holds 1.17 s and 1.98 p electrons, of which the p orbital along the axis of Vzz holds 0.65 electrons, and the two across it 0.67 each on average. These counts move charge from anions to cations, so they compare only between sites with like neighbours, and to about 0.03 electron. In our tests an imbalance of under 0.2 electron followed the gradient poorly. In a few test crystals an s electron was worth about +3.6 mm/s of shift, and a p electron −0.4.", "The remaining notes are on the crystal's structure and ground state.", "The Ag ions lie on a symmetry axis and, by a rough count from the net moment, may have their d level partly filled. Uniform strains that split it led to no clearly lower state, but no run started from a Jahn–Teller distortion that alternates from ion to ion. So r²SCAN+rVV10 could have missed a gap that needs such a distortion, or an order of the orbitals or charges.", "The ground state's Fermi level lies about 0.3 eV below a gap of about 0.4 eV, with 1 hole between them for every 14 atoms."]}, "run_times": {"this_property": ["r²SCAN+rVV10 single point with electric field gradients, 2 runs (14 atoms, spin-polarised): 34 s (245 k-points) and 1.9 min (675 k-points) on 16 vCPUs (Intel Xeon).", "r²SCAN+rVV10 single point (14 atoms, 400 k-points, spin-polarised): 1.7 min on 16 vCPUs (Intel Xeon).", "Together these used 68 vCPU-minutes."]}}